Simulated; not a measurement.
{"formula": "C13H16N2O5", "space_group": "P-1", "property": "electric field gradients and quadrupole couplings", "method": {"name": "r²SCAN+rVV10", "program": "dft", "known_error": "In our tests on 74 crystals, 83 quadrupole couplings of various elements lay typically 10% from the measured ones, and within 25% four times in five, though small ones can be far off."}, "notes": ["The gradients are for atoms at rest. Vzz is the tensor's principal value of largest size. A coupling is the size of eQVzz/h, for the isotope's tabulated quadrupole moment Q (Stone, IAEA, INDC(NDS)-0833, 2021). A site's number counts its element's sites in the structure's order.", "Our tests had no ²H, and no ¹⁴N in a molecule. Where water or a CH₃, NH₃ or NH₄ group turns, a measured coupling is an average, and can be far smaller.", "The remaining notes are on the crystal's structure and ground state.", "In a crystal of molecules, the gap in r²SCAN+rVV10 was typically 35 to 45% narrower than by G₀W₀ in our tests."], "caution": "Some of these results are doubtful; see the notes after them.", "structure": {"cell": {"a": 7.09, "b": 8.675, "c": 11.165, "alpha": 82.03, "beta": 82.51, "gamma": 67.55}, "sites": [["C", "2i", 0.1494, 0.2872, 0.2804], ["C", "2i", 0.1895, 0.105, 0.3099], ["C", "2i", 0.1948, 1.0073, 0.2207], ["C", "2i", 0.2287, 0.2263, 0.708], ["C", "2i", 0.2423, 0.3233, 0.9069], ["C", "2i", 0.2289, 0.0276, 0.4288], ["C", "2i", 0.2618, 0.1744, 0.8417], ["C", "2i", 0.2634, 0.081, 0.6366], ["C", "2i", 0.238, 0.8352, 0.2427], ["C", "2i", 0.249, 0.7333, 0.145], ["C", "2i", 0.2655, 0.8563, 0.4551], ["C", "2i", 0.2695, 0.7655, 0.362], ["C", "2i", 0.2751, 0.7207, 0.9345], ["H", "2i", 0.0171, 0.3649, 0.336], ["H", "2i", 0.0738, 0.3187, 0.6967], ["H", "2i", 0.0851, 0.4147, 0.9099], ["H", "2i", 0.1195, 0.3263, 0.1857], ["H", "2i", 0.1518, 0.1181, 0.884], ["H", "2i", 0.1528, 0.6717, 0.9456], ["H", "2i", 0.1662, 0.0655, 0.1291], ["H", "2i", 0.1883, 0.2513, 0.4891], ["H", "2i", 0.2865, 0.2852, 0.9998], ["H", "2i", 0.2819, 0.3153, 0.2953], ["H", "2i", 0.2967, 0.7957, 0.5454], ["H", "2i", 0.2647, 0.808, 0.8537], ["H", "2i", 0.3306, 0.2907, 0.6662], ["H", "2i", 0.3406, 0.3876, 0.8595], ["H", "2i", 0.4125, 0.0753, 0.8505], ["H", "2i", 0.423, 0.617, 0.9308], ["O", "2i", 0.1945, 0.5391, 0.4576], ["O", "2i", 0.2505, 0.5912, 0.1621], ["O", "2i", 0.2578, 0.8148, 0.0351], ["O", "2i", 0.3186, 0.9356, 0.6806], ["O", "2i", 0.4963, 0.4905, 0.3641], ["N", "2i", 0.2278, 0.1274, 0.5159], ["N", "2i", 0.3236, 0.5838, 0.3953]], "relaxed_in": "r²SCAN+rVV10", "starting_structure": "a measured one from the Crystallography Open Database"}, "values": {"sites": {"C1": {"Vzz_1e21_V_per_m2": 0.9, "asymmetry": 0.39}, "C2": {"Vzz_1e21_V_per_m2": 2.53, "asymmetry": 0.3}, "C3": {"Vzz_1e21_V_per_m2": 2.95, "asymmetry": 0.15}, "C4": {"Vzz_1e21_V_per_m2": 0.77, "asymmetry": 0.26}, "C5": {"Vzz_1e21_V_per_m2": 0.49, "asymmetry": 0.24}, "C6": {"Vzz_1e21_V_per_m2": -2.89, "asymmetry": 0.39}, "C7": {"Vzz_1e21_V_per_m2": 0.74, "asymmetry": 0.93}, "C8": {"Vzz_1e21_V_per_m2": 3.68, "asymmetry": 0.79}, "C9": {"Vzz_1e21_V_per_m2": 1.23, "asymmetry": 0.93}, "C10": {"Vzz_1e21_V_per_m2": -3.05, "asymmetry": 0.99}, "C11": {"Vzz_1e21_V_per_m2": 2.25, "asymmetry": 0.69}, "C12": {"Vzz_1e21_V_per_m2": -2.96, "asymmetry": 0.81}, "C13": {"Vzz_1e21_V_per_m2": 5.32, "asymmetry": 0.18}, "H1": {"Vzz_1e21_V_per_m2": 2.72, "asymmetry": 0.03, "isotope": "2H", "quadrupole_coupling_size_MHz": 0.188, "highest_NQR_line_MHz": 0.143}, "H2": {"Vzz_1e21_V_per_m2": 2.68, "asymmetry": 0.03, "isotope": "2H", "quadrupole_coupling_size_MHz": 0.185, "highest_NQR_line_MHz": 0.14}, "H3": {"Vzz_1e21_V_per_m2": 2.78, "asymmetry": 0.01, "isotope": "2H", "quadrupole_coupling_size_MHz": 0.192, "highest_NQR_line_MHz": 0.145}, "H4": {"Vzz_1e21_V_per_m2": 2.86, "asymmetry": 0.04, "isotope": "2H", "quadrupole_coupling_size_MHz": 0.198, "highest_NQR_line_MHz": 0.151}, "H5": {"Vzz_1e21_V_per_m2": 2.74, "asymmetry": 0.02, "isotope": "2H", "quadrupole_coupling_size_MHz": 0.19, "highest_NQR_line_MHz": 0.143}, "H6": {"Vzz_1e21_V_per_m2": 2.77, "asymmetry": 0.1, "isotope": "2H", "quadrupole_coupling_size_MHz": 0.192, "highest_NQR_line_MHz": 0.149}, "H7": {"Vzz_1e21_V_per_m2": 2.86, "asymmetry": 0.06, "isotope": "2H", "quadrupole_coupling_size_MHz": 0.198, "highest_NQR_line_MHz": 0.151}, "H8": {"Vzz_1e21_V_per_m2": 3.45, "asymmetry": 0.21, "isotope": "2H", "quadrupole_coupling_size_MHz": 0.239, "highest_NQR_line_MHz": 0.191}, "H9": {"Vzz_1e21_V_per_m2": 2.83, "asymmetry": 0.01, "isotope": "2H", "quadrupole_coupling_size_MHz": 0.195, "highest_NQR_line_MHz": 0.147}, "H10": {"Vzz_1e21_V_per_m2": 2.72, "asymmetry": 0.01, "isotope": "2H", "quadrupole_coupling_size_MHz": 0.188, "highest_NQR_line_MHz": 0.142}, "H11": {"Vzz_1e21_V_per_m2": 2.78, "asymmetry": 0.06, "isotope": "2H", "quadrupole_coupling_size_MHz": 0.192, "highest_NQR_line_MHz": 0.147}, "H12": {"Vzz_1e21_V_per_m2": 2.64, "asymmetry": 0.1, "isotope": "2H", "quadrupole_coupling_size_MHz": 0.182, "highest_NQR_line_MHz": 0.141}, "H13": {"Vzz_1e21_V_per_m2": 2.69, "asymmetry": 0.05, "isotope": "2H", "quadrupole_coupling_size_MHz": 0.186, "highest_NQR_line_MHz": 0.141}, "H14": {"Vzz_1e21_V_per_m2": 2.78, "asymmetry": 0.03, "isotope": "2H", "quadrupole_coupling_size_MHz": 0.192, "highest_NQR_line_MHz": 0.145}, "H15": {"Vzz_1e21_V_per_m2": 2.76, "asymmetry": 0.02, "isotope": "2H", "quadrupole_coupling_size_MHz": 0.191, "highest_NQR_line_MHz": 0.144}, "H16": {"Vzz_1e21_V_per_m2": 2.69, "asymmetry": 0.1, "isotope": "2H", "quadrupole_coupling_size_MHz": 0.186, "highest_NQR_line_MHz": 0.144}, "O1": {"Vzz_1e21_V_per_m2": -22.0, "asymmetry": 0.62, "isotope": "17O", "quadrupole_coupling_size_MHz": 13.6, "highest_NQR_line_MHz": 3.83}, "O2": {"Vzz_1e21_V_per_m2": -14.4, "asymmetry": 0.06, "isotope": "17O", "quadrupole_coupling_size_MHz": 8.91, "highest_NQR_line_MHz": 2.67}, "O3": {"Vzz_1e21_V_per_m2": 15.5, "asymmetry": 0.36, "isotope": "17O", "quadrupole_coupling_size_MHz": 9.58, "highest_NQR_line_MHz": 2.8}, "O4": {"Vzz_1e21_V_per_m2": -16.1, "asymmetry": 0.03, "isotope": "17O", "quadrupole_coupling_size_MHz": 9.98, "highest_NQR_line_MHz": 2.99}, "O5": {"Vzz_1e21_V_per_m2": -22.3, "asymmetry": 0.57, "isotope": "17O", "quadrupole_coupling_size_MHz": 13.8, "highest_NQR_line_MHz": 3.91}, "N1": {"Vzz_1e21_V_per_m2": -7.2, "asymmetry": 0.28, "Vzz_axis": "at 89° to the line to its nearest atom, an H", "isotope": "14N", "quadrupole_coupling_size_MHz": 3.56, "highest_NQR_line_MHz": 2.91}, "N2": {"Vzz_1e21_V_per_m2": -2.57, "asymmetry": 0.07, "Vzz_axis": "at 61° to its shortest bond (to O)", "isotope": "14N", "quadrupole_coupling_size_MHz": 1.27, "highest_NQR_line_MHz": 0.974}}}, "ground_state": {"method": "r²SCAN+rVV10", "program": "dft", "energy_above_hull_meV_per_atom": 261, "magnetic_order": "none"}, "notes_on_the_results": {"notes": ["By Löwdin's projections, N1's p orbital along the axis of Vzz holds 1.59 electrons, and the two across it 1.24 each on average; N2's p orbital along the axis of Vzz holds 1.13 electrons, and the two across it 1.05 each on average. These counts move charge from anions to cations, so they compare only between sites with like neighbours, and to about 0.03 electron. In our tests such counts followed large changes of a gradient, but not always those of about 10%.", "Where the asymmetry is near 1, Vzz's sign and axis say little.", "The remaining notes are on the crystal's structure and ground state.", "Its volume ends 9% smaller and its cell's a ends 7% shorter than in the measured structure from which it began. The calculation leaves out thermal and zero-point expansion."]}, "run_times": {"this_property": ["r²SCAN+rVV10 single point with electric field gradients (72 atoms, 80 k-points): 22 s on 16 vCPUs (AMD EPYC).", "r²SCAN+rVV10 single point (72 atoms, 80 k-points): 41 s on 16 vCPUs (AMD EPYC).", "Together these used 17 vCPU-minutes."]}}